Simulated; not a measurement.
{"material": "Fm-3m Al(100) on P2₁3 CoSi(100)", "family": "joints between two conductors", "design": {"substrate": "CoSi", "film": "Al", "fit": 1}, "method": "One abrupt interface between two stoichiometric slabs in vacuum, at 0 K, with the film strained to the substrate. Indices are on the axes of each space group's standard setting. Each crystal was relaxed beforehand in r²SCAN+rVV10 in VASP. The learned potential PET-MAD ranked its faces and endings, and with D3 chose the arrangement, and but for magnetic metals and some other magnets set the film's thinning and inner displacements and each slab's far face, which DFT holds as they are. r²SCAN+rVV10 in our DFT code (PAW, 480 eV, dipole correction) relaxed up to 6 Å on each side of the interface, and the same atoms of each slab alone, for up to three pairs of endings. The values are those of the pair with the highest work of separation less the cost of its two cuts, which is the potential's less what the bare slabs gain in DFT.", "check_against_measurements": {"summary": "The works were compared with published values for 30 pairs. The 6 pairs of solid elements, whose values rest on estimated surface energies, were 0.27 J/m² off (root mean square), but the 24 of a metal on a carbide, nitride or boride, mostly measured as liquid drops and then raised by 28% (the median by which the solid metals' calculated surface energies exceed their liquids' measured surface tensions), were 1.3 J/m² too high on average, and their differences hardly beat predicting none (1.15 against 1.26 J/m²). The work functions of 41 faces, nearly all of elements, were 0.31 eV off, and 0.11 eV too low on average. Works between other compounds, and the distance, are unchecked. About a fifth of the library was added after this comparison: most of its magnets, ordered alloys and semimetals, every crystal of over 24 atoms, and those with Pr, Nd or a noble gas.", "properties": {"work of separation": {"bar": "missed, with an error in a change of 1.18 J/m², against a bar of 0.45 and 1.44 for predicting no change", "least_change_taken_as_resolved": "1.45 J/m²"}, "contact potential": {"bar": "missed, with an error in a change of 0.41 eV, against a bar of 0.30 and 0.82 for predicting no change", "least_change_taken_as_resolved": "0.45 eV"}}}, "warnings": ["Nothing tests how far the two crystals would react in time, or whether this interface could be grown. Other faces, endings or oxygen contents can give very different values."], "substrate": {"formula": "CoSi", "space_group": "P2_13", "lattice_lengths_A": [4.376, 4.376, 4.376], "face": "(100)", "cells_in_the_ending": 1, "outer_planes_before_relaxing": "CoSi, CoSi at 0.9 Å, CoSi at 2.2 Å", "on_the_relaxed_bare_face": "each element's outermost atom lies at a depth of 0.0 Å for Si and 0.0 Å for Co", "bare_work_function_eV": 4.6}, "film": {"formula": "Al", "space_group": "Fm-3m", "lattice_lengths_A": [3.978, 3.978, 3.978], "face": "(100)", "cells_in_the_ending": 1, "outer_planes_before_relaxing": "Al, Al at 2.0 Å", "note": "The lattice lengths are the unstrained crystal's, and the bare levels the strained film's.", "bare_work_function_eV": 4.26}, "fit": "5 cells of Al(100) on 2 of CoSi(100), with [031] along [011], in 38.3 Å² and 78 atoms; the film is strained by −1.6% and −1.6% in the plane and +1.9% along its normal", "values": {"work_of_separation_J_per_m2": 2.73, "shortest_distance_across_A": 2.28, "contact_potential_eV": -0.35}, "standard_errors": {}, "definitions": {"work_of_separation_J_per_m2": "The energy to part the interface into two relaxed slabs, with the film still strained.", "shortest_distance_across_A": "The shortest distance between an atom of the substrate and one of the film.", "contact_potential_eV": "The film's work function less the substrate's, on the bare faces that join."}, "search": ["the learned potential PET-MAD, with D3's dispersion, relaxed 32 placings, and has a work of separation of 2.88 J/m² for this one", "CoSi ends, before relaxing and in one cell of its face, in CoSi, CoSi at 0.9 Å, CoSi at 2.2 Å"], "other_endings": [], "bonding": "shortest distance across 2.28 Å (Al–Co, the film's atom first); contacts within 1.17 times their covalent radii and 0.7 Å of both atoms' shortest: Al–Co 18.3 per nm² at 2.28–2.80 Å, Al–Si 10.4 per nm² at 2.47–2.68 Å", "structure": {"cell_A": [[4.376, 4.376, 0.0], [-4.376, 4.376, 0.0], [0.0, 0.0, 38.4]], "symbols": "Co Si Si Co Co Si Si Co Co Si Si Co Co Si Si Co Co Si Si Co Co Si Si Co Co Si Si Co Co Si Si Co Co Si Si Co Co Si Si Co Co Si Si Co Co Si Si Co Al Al Al Al Al Al Al Al Al Al Al Al Al Al Al Al Al Al Al Al Al Al Al Al Al Al Al Al Al Al", "substrate_atoms": 48, "positions_from_the_learned_potential_A": [[0.47, 1.76, 7.35], [-1.71, 6.94, 7.29], [0.42, 3.94, 7.93], [-1.73, 4.79, 8.16], [1.74, 2.65, 9.44], [-0.41, 6.15, 9.43], [-2.61, 4.78, 10.24], [-0.46, 8.28, 10.32], [0.46, 1.72, 11.57], [-1.78, 6.97, 11.62], [0.41, 3.97, 12.43], [-1.73, 4.83, 12.47], [1.73, 2.64, 13.75], [-0.41, 6.15, 13.8], [-2.6, 4.78, 14.6], [3.91, 3.91, 14.66], [0.46, 1.72, 15.91], [2.59, 2.61, 15.98], [0.41, 3.95, 16.78], [-1.74, 4.83, 16.78], [1.72, 2.65, 18.09], [-0.42, 6.17, 18.14], [-2.64, 4.82, 18.87], [-0.42, 8.26, 19.15], [0.47, 6.13, 7.35], [-1.71, 2.56, 7.29], [0.42, 8.32, 7.93], [2.64, 4.79, 8.16], [-2.64, 2.65, 9.44], [-0.41, 1.77, 9.43], [1.77, 4.78, 10.24], [-0.46, 3.9, 10.32], [0.46, 6.1, 11.57], [-1.78, 2.59, 11.62], [0.41, 8.34, 12.43], [2.64, 4.83, 12.47], [1.73, 7.02, 13.75], [-0.41, 1.78, 13.8], [1.78, 4.78, 14.61], [-0.45, 3.91, 14.65], [0.47, 6.1, 15.91], [-1.75, 2.58, 15.97], [0.41, 8.34, 16.79], [2.68, 4.84, 16.86], [1.72, 7.01, 18.08], [-0.42, 1.77, 18.3], [1.65, 4.82, 18.94], [-0.53, 3.98, 18.94], [-1.83, 4.41, 31.11], [-0.08, 3.53, 29.06], [-1.83, 4.41, 27.02], [-0.05, 3.55, 24.98], [-1.85, 4.39, 22.92], [0.0, 3.52, 21.11], [1.67, 2.66, 31.11], [-0.95, 6.16, 29.06], [1.67, 2.66, 27.02], [-0.96, 6.13, 24.99], [1.72, 2.62, 22.98], [-1.06, 6.09, 20.67], [-0.08, 7.91, 31.11], [1.68, 7.03, 29.06], [-0.08, 7.91, 27.02], [1.69, 7.05, 25.0], [-0.04, 7.88, 23.01], [-2.65, 2.7, 20.55], [-0.95, 1.78, 31.11], [0.8, 0.91, 29.06], [-0.95, 1.78, 27.02], [0.77, 0.91, 24.99], [-0.99, 1.82, 22.99], [0.69, 0.88, 21.08], [0.8, 5.28, 31.11], [2.55, 4.41, 29.06], [0.8, 5.29, 27.02], [2.54, 4.41, 24.98], [0.76, 5.35, 22.91], [2.61, 4.37, 21.17]], "relaxed_positions_A": [[0.47, 1.76, 7.35], [-1.71, 6.94, 7.29], [0.42, 3.94, 7.93], [-1.73, 4.79, 8.16], [1.74, 2.65, 9.44], [-0.41, 6.15, 9.43], [-2.61, 4.78, 10.24], [-0.46, 8.28, 10.32], [0.46, 1.72, 11.57], [-1.78, 6.97, 11.62], [0.41, 3.97, 12.43], [-1.73, 4.83, 12.47], [1.73, 2.64, 13.75], [-0.41, 6.15, 13.8], [-2.6, 4.78, 14.6], [3.92, 3.92, 14.66], [0.46, 1.72, 15.94], [2.6, 2.6, 15.99], [0.4, 3.95, 16.79], [-1.74, 4.83, 16.81], [1.72, 2.66, 18.1], [-0.41, 6.17, 18.18], [-2.64, 4.85, 18.9], [-0.44, 8.27, 19.2], [0.47, 6.13, 7.35], [-1.71, 2.56, 7.29], [0.42, 8.32, 7.93], [2.64, 4.79, 8.16], [-2.64, 2.65, 9.44], [-0.41, 1.77, 9.43], [1.77, 4.78, 10.24], [-0.46, 3.9, 10.32], [0.46, 6.1, 11.57], [-1.78, 2.59, 11.62], [0.41, 8.34, 12.43], [2.64, 4.83, 12.47], [1.73, 7.02, 13.75], [-0.41, 1.78, 13.8], [1.78, 4.79, 14.61], [-0.45, 3.92, 14.66], [0.46, 6.1, 15.94], [-1.76, 2.58, 15.98], [0.4, 8.34, 16.8], [2.67, 4.83, 16.88], [1.71, 7.02, 18.11], [-0.41, 1.77, 18.31], [1.65, 4.83, 18.96], [-0.53, 3.98, 18.97], [-1.83, 4.41, 31.2], [-0.08, 3.53, 29.15], [-1.83, 4.41, 27.1], [-0.07, 3.55, 25.05], [-1.85, 4.38, 22.99], [-0.04, 3.52, 21.15], [1.67, 2.66, 31.2], [-0.96, 6.16, 29.15], [1.67, 2.66, 27.1], [-0.97, 6.13, 25.06], [1.7, 2.64, 23.03], [-1.1, 6.1, 20.69], [-0.08, 7.91, 31.2], [1.67, 7.03, 29.15], [-0.08, 7.91, 27.1], [1.69, 7.05, 25.06], [-0.07, 7.88, 23.08], [-2.7, 2.71, 20.59], [-0.96, 1.78, 31.2], [0.79, 0.9, 29.15], [-0.96, 1.78, 27.1], [0.77, 0.91, 25.05], [-0.98, 1.79, 23.07], [0.68, 0.88, 21.11], [0.79, 5.28, 31.2], [2.54, 4.4, 29.15], [0.79, 5.28, 27.1], [2.53, 4.41, 25.06], [0.75, 5.35, 22.98], [2.6, 4.39, 21.2]], "largest_force_eV_per_A": 0.017}, "run_times": ["structure search with the learned potential PET-MAD and D3 (78 atoms): 127 s on 16 vCPUs (AMD EPYC).", "r²SCAN+rVV10 relaxation of a slab in our DFT code, 3 runs (30 to 78 atoms): 39 to 142 s each on 16 vCPUs (AMD EPYC).", "r²SCAN+rVV10 single point of a slab in our DFT code, 3 runs (30 to 78 atoms): 12 to 279 s each on 16 vCPUs (AMD EPYC, Intel Xeon)."]}